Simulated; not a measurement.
{"formula": "Ca3MgI8", "space_group": "R-3m", "property": "relaxed structure and formation energy", "method": {"name": "r²SCAN+rVV10", "program": "our DFT code", "known_error": "On layered crystals in our tests, it missed measured formation enthalpies by 0.08 eV per atom and volumes by 1.9% on average. Its competing phases and elements may have used any of our builds. Put on one zero, their energies agreed within 0.13 meV per atom in nine of ten, but about one magnetic run in fifty ended in another state."}, "notes": ["A learned potential took the relaxation's first steps, and DFT finished it. No distortion of lower symmetry was looked for, except any that an order of spins or orbitals brings, so the crystal may be unstable against one.", "The values with spin–orbit coupling rest on a further run, with no atom moved. All the others leave it out. In our tests on six compounds, our DFT code and VASP differed by 0.01 eV per atom on average in the coupling's effect on the formation energy.", "The hull is built from a list of measured and predicted phases of these elements, in the same method. Most of those were relaxed by a learned potential and then loosely by DFT, which in a few left the potential's cell as it was.", "A label such as I1 counts that element's sites, in the structure's order.", "The formation energy is relative to fcc Ca, hcp Mg and solid I₂.", "Our list of phases has no other structure of this formula, so none was compared.", "The gap of a halide in r²SCAN+rVV10 is typically 25 to 35% too narrow, by our tests.", "With spin–orbit coupling a gap in r²SCAN+rVV10 is usually too narrow, so it needn't be nearer the real one than the gap without."], "values": {"formation_energy_eV_per_atom": -1.681, "energy_above_hull_meV_per_atom": 11, "cohesive_energy_eV_per_atom": 3.36, "band_gap_eV": 3.55, "gap_is_direct": true, "least_direct_gap_eV": 3.55, "density_g_per_cm3": 4.11, "volume_Å3_per_atom": 39.02, "magnetic_order": "none", "formation_energy_with_spin_orbit_eV_per_atom": -1.662, "band_gap_with_spin_orbit_eV": 3.25, "least_direct_gap_with_spin_orbit_eV": 3.25, "dimensions_of_bonding": 2, "is_polar": false, "nearest_neighbours_Å": {"Mg–I": 2.97, "Ca–I": 3.1}, "neighbours": {"Ca": "6 I (2 at 3.10 and 4 at 3.12 Å) [CaI₆ octahedron, angles 85 to 95°]", "Mg": "6 I at 2.97 Å [MgI₆ octahedron]", "I1": "3 Ca at 3.10 Å", "I2": "1 Mg at 2.97 Å and 2 Ca at 3.12 Å"}, "lowest_mixture_of_other_formulas": [{"formula": "CaI2", "space_group": "P-3m1", "share_of_atoms": 0.75, "formation_energy_eV_per_atom": -1.849, "structure_is_from": "the Materials Project"}, {"formula": "MgI2", "space_group": "P-3m1", "share_of_atoms": 0.25, "formation_energy_eV_per_atom": -1.223, "structure_is_from": "the Materials Project"}], "energy_above_that_mixture_meV_per_atom": 11}, "structure": {"cell": {"a": 8.795, "c": 20.971}, "sites": [["Ca", "9d", 0.5, 0, 0.5], ["Mg", "3b", 0, 0, 0.5], ["I", "6c", 0, 0, 0.2518], ["I", "18h", 0.1584, 0.8416, 0.5823]], "relaxed_in": "r²SCAN+rVV10", "before_relaxation": {"source": "a calculated one from the Alexandria database", "space_group": "R-3m", "cell": {"a": 8.906, "c": 23.52}, "sites": [["Ca", "9d", 0.5, 0, 0.5], ["Mg", "3b", 0, 0, 0.5], ["I", "6c", 0, 0, 0.2433], ["I", "18h", 0.158, 0.842, 0.5735]]}}, "notes_on_the_results": {"notes": ["Through its 6 I, Ca shares edges with 4 Ca and 2 Mg. Through its 6 I, Mg shares edges with 6 Ca.", "The strongest bonds, judged by their lengths, form layers, and the shortest contact between those is I–I at 4.23 Å.", "No moments survive from a start with parallel spins.", "The band gap is direct, at Γ."]}, "run_times": {"relaxation_and_ground_state": ["The learned potential PET-MAD, first guess at the structure, which DFT may not use (12 atoms): 14 s on 4 vCPUs (AMD EPYC).", "Our DFT code, r²SCAN+rVV10 single point, 2 runs (12 atoms): 13 s (16 k-points) and 16 s (3×3×3 k-mesh, spin-polarised) on 4 vCPUs (Intel Xeon).", "Our DFT code, r²SCAN+rVV10 relaxation (12 atoms, 3×3×3 k-mesh, 6 steps): 14 s on 4 vCPUs (Intel Xeon).", "Our DFT code, r²SCAN+rVV10 relaxation (12 atoms, 108 k-points, 2 steps): 13 s on 16 vCPUs (Intel Xeon).", "Our DFT code, r²SCAN+rVV10 single point with band energies (12 atoms, 3×3×3 k-mesh, bands at 35 k-points): 14 s on 16 vCPUs (Intel Xeon).", "Our DFT code, r²SCAN+rVV10 single point with band energies (12 atoms, 3×3×3 k-mesh, bands at 3 k-points): 18 s on 4 vCPUs (Intel Xeon).", "Our DFT code, r²SCAN+rVV10+SOC single point with band energies, 2 runs (12 atoms, 16 k-points): 14 s (with a search for the band edges over many further k-points) and 18 s (bands at 8 k-points) on 16 vCPUs (Intel Xeon).", "Together these used 21 vCPU-minutes."]}}